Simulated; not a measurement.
{"formula": "Y6GeTe3S2", "space_group": "C2/m", "property": "orbital make-up of the electronic states", "method": {"name": "r²SCAN+rVV10, with Löwdin's projections of the states", "program": "our DFT code", "known_error": "In our tests on 61 crystals, our DFT code and VASP agreed within 0.05 eV on a centre and 1 point on a share nine times in ten, but another choice of orbitals often changes a share by 10 to 60% of itself, and typically moves a centre by 0.1 eV, or by 0.3 for an early metal's d and 0.7 for a metal's p."}, "notes": ["Our DFT code projects the states on free atoms' orbitals, made orthogonal by Löwdin's method, and our own script averages over energy, so counts and shares are approximate.", "A shell's centre is the mean energy of the middle 80% of its filled states, over all its element's atoms, and its marks are the means around their 10% and 90% points. Its count includes its share of the bonds, so a formally empty shell has one too.", "Energies are from the Fermi level, and states are counted down to −17 eV. A shell may have gaps between its marks, so its centre is a mean and needn't be a level. Weight in a distant band can pull a mark far out, and the centre too.", "Densities of states are of both spins, and are converged to about 5%, except beside narrow peaks and in dips. Those at the Fermi level are averaged over about 0.1 eV, so beside a steep edge they take in its tail.", "The rest of the states lies in shells that aren't named, such as most elements' outer s, or in no orbital, as between the atoms. Most metals' empty p shells aren't projected on, so their neighbours' counts and shares take in part of that weight.", "The d shell of Y is wide enough to take in part of the neighbours' states, so its weight in the filled states and at the Fermi level can be too high.", "These states are calculated without spin–orbit coupling, which would split Te 5p."], "structure": {"cell": {"a": 7.121, "b": 12.331, "c": 7.39, "beta": 108.7}, "sites": [["Y", "4i", 0.2642, 0, 0.7888], ["Y", "8j", 0.2379, 0.1671, 0.2122], ["Ge", "2a", 0, 0, 0], ["Te", "2d", 0, 0.5, 0.5], ["Te", "4h", 0, 0.1662, 0.5], ["S", "4g", 0, 0.3332, 0]], "relaxed_in": "r²SCAN+rVV10", "starting_structure": "a calculated one from the Alexandria database"}, "values": {"filled_shells": {"Y 4d": {"electrons_per_atom": 2.1, "centre_eV": null, "lower_mark_eV": null, "upper_mark_eV": -0.3}, "Ge 4s": {"electrons_per_atom": 1.3, "centre_eV": -8.75, "lower_mark_eV": -8.8, "upper_mark_eV": -7.7}, "Ge 4p": {"electrons_per_atom": 3.2, "centre_eV": -2.24, "lower_mark_eV": -3.8, "upper_mark_eV": -1.7}, "Te 5s": {"electrons_per_atom": 1.6, "centre_eV": -12.48, "lower_mark_eV": -12.8, "upper_mark_eV": -11.9}, "Te 5p": {"electrons_per_atom": 4.6, "centre_eV": -4.09, "lower_mark_eV": -5.4, "upper_mark_eV": -2.7}, "S 3p": {"electrons_per_atom": 4.6, "centre_eV": -5.44, "lower_mark_eV": -6.1, "upper_mark_eV": -4.3}}, "states_at_the_fermi_level_per_eV_per_atom": 0.38, "mean_states_per_eV_per_atom_in_ranges_from_the_fermi_level": {"−1.5 to 0 eV": 0.22, "−0.3 to 0 eV": 0.4, "0 to 0.3 eV": 0.36, "0 to 1.5 eV": 0.52}, "shares_at_the_fermi_level_percent": {"Y 4d": 83, "Te 5p": 6, "Ge 4p": 2, "S 3p": 2, "the rest": 7}, "states_at_the_fermi_level_per_eV_per_atom_of_its_element": {"Y 4d": 0.62, "Ge 4s": 0.006, "Ge 4p": 0.11, "Te 5s": 0.005, "Te 5p": 0.086, "S 3p": 0.045}}, "ground_state": {"method": "r²SCAN+rVV10", "program": "our DFT code", "energy_above_hull_meV_per_atom": 17, "magnetic_order": "none"}, "notes_on_the_results": {"notes": ["Part of Y 4d lies far down, among the s bands, which pull its lower mark down to −9.3 eV, and can pull its centre too, which comes out at −3.36 eV, so neither is given as a value.", "Within 1.5 eV of the Fermi level the density of states, per eV and atom and averaged over about 0.1 eV, is highest (0.88) at the upper end of that range. Within 1.5 eV of the Fermi level it is lowest (0.053) at −1.45 eV."]}, "run_times": {"this_property": ["Our DFT code, r²SCAN+rVV10 single point with density of states (12 atoms, 180 k-points, 1,210-point k-mesh for the density of states): 38 s on 16 vCPUs (AMD EPYC)."]}}